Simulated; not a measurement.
{"formula": "Mg2Pd2Zn3", "space_group": "C2/m", "property": "orbital make-up of the electronic states", "method": {"name": "r²SCAN, with Löwdin's projections of the states", "program": "our DFT code", "known_error": "In our tests on 61 crystals, our DFT code and VASP agreed within 0.05 eV on a centre and 1 point on a share nine times in ten, but another choice of orbitals often changes a share by 10 to 60% of itself, and typically moves a centre by 0.1 eV, or by 0.3 for an early metal's d and 0.7 for a metal's p."}, "notes": ["Our DFT code projects the states on free atoms' orbitals, made orthogonal by Löwdin's method, and our own script averages over energy, so counts and shares are approximate.", "A shell's centre is the mean energy of the middle 80% of its filled states, over all its element's atoms, and its marks are the means around their 10% and 90% points. Its count includes its share of the bonds, so a formally empty shell has one too.", "In our tests against measurement (in arXiv:1505.05245 and arXiv:2007.11150), r²SCAN put the d states of Zn and Cd 1.6 to 3.2 eV too high.", "Energies are from the Fermi level, and states are counted down to −12 eV, or −17 for Zn 3d. A shell may have gaps between its marks, so its centre is a mean and needn't be a level. Weight in a distant band can pull a mark far out, and the centre too.", "Densities of states are of both spins, and are converged to about 5%, except beside narrow peaks and in dips. Those at the Fermi level are averaged over about 0.1 eV, so beside a steep edge they take in its tail."], "caution": "Some of these results are doubtful; see the notes after them.", "values": {"filled_shells": {"Pd 4d": {"electrons_per_atom": 9.6, "centre_eV": -3.37, "lower_mark_eV": -4.8, "upper_mark_eV": -2.2}, "Zn 3d": {"electrons_per_atom": 10.0, "centre_eV": -7.63, "lower_mark_eV": -8.1, "upper_mark_eV": -7.1}}, "states_at_the_fermi_level_per_eV_per_atom": 0.25, "mean_states_per_eV_per_atom_in_ranges_from_the_fermi_level": {"−1.5 to 0 eV": 0.31, "−0.3 to 0 eV": 0.27, "0 to 0.3 eV": 0.24, "0 to 1.5 eV": 0.23}, "shares_at_the_fermi_level_percent": {"Pd 4d": 13, "Zn 3d": 1, "the rest": 86}, "states_at_the_fermi_level_per_eV_per_atom_of_its_element": {"Pd 4d": 0.11, "Zn 3d": 0.005}}, "structure": {"cell": {"a": 9.148, "b": 3.782, "c": 6.168, "beta": 95.14}, "sites": [["Mg", "4i", 0.1376, 0, 0.4264], ["Pd", "4i", 0.4277, 0, 0.2641], ["Zn", "2a", 0, 0, 0], ["Zn", "4i", 0.2813, 0, 0.8678]], "relaxed_in": "r²SCAN", "starting_structure": "a calculated one from the Alexandria database"}, "ground_state": {"method": "r²SCAN", "program": "our DFT code", "energy_above_hull_meV_per_atom": 63, "magnetic_order": "none"}, "notes_on_the_results": {"notes": ["Within 1.5 eV of the Fermi level the density of states, per eV and atom and averaged over about 0.1 eV, is highest (0.39) at the lower end of that range. Within 1.5 eV of the Fermi level it is lowest (0.20) at +1.35 eV.", "The rest of the states lies in shells that aren't named, such as most elements' outer s, or in no orbital, as between the atoms. At the Fermi level it is so large that the named shells are a poor description. Most metals' empty p shells aren't projected on, so their neighbours' counts and shares take in part of that weight."]}, "run_times": {"this_property": ["Our DFT code, r²SCAN single point with density of states (7 atoms, 600 k-points, 3,971-point k-mesh for the density of states): 39 s on 16 vCPUs (Intel Xeon)."]}}